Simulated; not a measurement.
{"material": "amorphous C₅₇H₂₈Si₁₅ at 2.351 g/cm³", "family": "covalent amorphous films", "design": {"base": "C", "second": "H", "second_percent": 28, "third": "Si", "third_percent": 15, "fourth": null, "fourth_percent": 0, "packing": 92}, "nominal_atomic_percent": {"C": 57.0, "H": 28.0, "Si": 15.0}, "method": "One cell of this glass, which learned potentials quenched from the melt and DFT then relaxed. One cell's values scatter about the glass's. Springs hindered gas molecules from forming while it was hot, and where there is Si they also hinder any O from bonding to C or H. The density is an input. So fast a quench leaves far more dangling bonds than a real film has, and the composition may really crystallise or unmix. VASP then calculated the cells in r²SCAN+rVV10 at one k-point, without spin. A cell counts as relaxed if no force is over 0.15 eV/Å. A learned potential proposes how the ions follow a strain or a field, and directions in which it slides are pinned. That can leave one cell's modulus a fifth too high. The moduli are Voigt's averages, an upper bound. Neighbours are counted within 0.4 Å of the sum of their covalent radii but not across four-membered rings, and their means are over the atoms other than hydrogen. The mean bond length averages each kind of bond's median, and leaves out bonds to hydrogen. The formation energy is from the elements' crystals and molecules, whose runs had their own cutoff and k-meshes, with no correction. The electrons' responses are plain r²SCAN's. The spectrum is of independent electrons on a finer mesh, with the empty bands raised by HSE06's shift. The index is at 633 nm, from ε∞ in a finite field, with that spectrum's dispersion. A defect's absorption can pull a cell's index below √ε∞.", "check_against_measurements": {"summary": "Against measurements on deposited films, at their measured densities, this method's mean error, and its root-mean-square error in a change, were: Young's modulus 15% high and 31% (9 cases, and 4 with no value); index 31% high and 76% (10 cases, and 7 with no value); dielectric constant κ 4% low and 23% (13 cases, and 1 with no value). Over amorphous materials of all sorts, they were 1% high and 2% for 50 bond lengths, and 1% high and 13% for 53 coordination numbers. The index did no better than predicting no change. No formation energy or thermal conductivity was compared.", "properties": {"Young's modulus": {"bar": "missed, with an error in a change of 31%, against a bar of 22% and 143% for predicting no change", "least_change_taken_as_resolved": "37%"}, "dielectric constant κ": {"bar": "missed, with an error in a change of 23%, against a bar of 15% and 40% for predicting no change", "least_change_taken_as_resolved": "27%"}, "mean bond length": {"bar": "missed, with an error in a change of 2.7% among films, against a bar of 2% and 22% for predicting no change", "least_change_taken_as_resolved": "4%"}, "mean coordination number": {"bar": "missed, with an error in a change of 13% (15% among films), against a bar of 10% and 69% for predicting no change", "least_change_taken_as_resolved": "17%"}}, "failed": {"refractive index": "an error in a change of 76%, against a bar of 3.5% and 18% for predicting no change"}}, "atoms_in_the_cell": {"C": 69, "H": 34, "Si": 18}, "density_g_per_cm3": 2.351, "youngs_modulus_gpa": 196.741, "mean_coordination": 3.747, "mean_bond_length_angstrom": 1.715, "formation_energy_ev_per_atom": 0.301, "pressure_gpa": 3.463, "bulk_modulus_gpa": 119.562, "shear_modulus_gpa": 80.254, "hse06_gap_between_levels_at_gamma_ev": 0.454, "failures": ["It gave no response to a field. Its gap in r²SCAN is under 0.25 eV, which is too narrow for a finite field."], "structure_from_the_learned_potential": {"cubic_cell_side_angstrom": 9.888, "positions_angstrom": {"C": [[2.173, 4.957, 6.105], [4.813, 2.356, 2.408], [7.412, 4.454, 7.756], [9.839, 7.186, 7.681], [3.994, 2.326, 5.323], [0.978, 3.102, 0.282], [5.973, 1.0, 4.924], [2.127, 5.521, 1.11], [8.381, 6.881, 7.267], [7.383, 0.53, 2.477], [0.342, 1.772, 0.056], [0.65, 4.738, 6.057], [2.168, 0.693, 2.673], [6.327, 9.578, 0.425], [0.181, 4.218, 0.464], [8.718, 0.835, 1.806], [9.076, 2.233, 5.763], [2.229, 6.293, 6.967], [8.5, 1.356, 4.904], [6.39, 9.641, 1.746], [9.032, 6.342, 2.53], [9.538, 9.464, 1.44], [2.47, 9.576, 0.012], [5.229, 7.163, 5.697], [4.913, 4.499, 7.032], [1.913, 3.774, 3.057], [7.357, 0.486, 5.479], [1.473, 8.024, 3.31], [0.138, 6.13, 5.48], [9.14, 8.706, 0.148], [0.758, 5.566, 0.353], [2.426, 3.21, 0.149], [3.527, 5.8, 3.198], [4.614, 4.889, 3.748], [7.429, 5.391, 5.312], [8.038, 2.824, 0.61], [2.082, 1.037, 7.085], [3.342, 9.629, 2.987], [3.363, 0.592, 9.359], [1.127, 0.645, 3.759], [7.441, 5.945, 8.126], [3.161, 2.129, 9.191], [0.777, 9.099, 4.161], [0.872, 0.017, 7.291], [2.956, 4.432, 0.456], [5.378, 2.021, 5.801], [8.735, 1.574, 0.388], [3.811, 7.168, 3.041], [3.947, 9.799, 8.194], [4.586, 8.429, 8.194], [0.136, 4.4, 7.531], [8.834, 2.366, 7.212], [7.89, 4.363, 4.575], [0.902, 7.087, 6.426], [7.514, 6.249, 9.648], [2.116, 8.271, 9.524], [8.475, 6.42, 5.778], [2.151, 5.279, 2.778], [7.104, 3.83, 3.421], [5.986, 4.847, 2.931], [6.156, 3.758, 7.4], [0.337, 3.424, 3.26], [8.702, 3.978, 0.807], [6.134, 2.429, 6.93], [2.921, 8.212, 3.14], [3.2, 9.119, 5.927], [8.623, 3.832, 7.555], [2.352, 2.325, 7.839], [3.239, 0.143, 7.076]], "H": [[2.5, 5.245, 5.102], [2.624, 6.476, 0.988], [4.862, 7.425, 2.956], [5.784, 4.684, 1.871], [6.995, 2.752, 0.905], [5.652, 8.487, 7.942], [4.013, 4.62, 0.294], [6.901, 7.144, 9.808], [9.819, 0.456, 6.976], [8.239, 7.291, 5.149], [6.988, 5.452, 0.279], [4.541, 7.943, 9.162], [5.514, 9.032, 0.01], [5.169, 7.722, 4.773], [1.902, 1.389, 6.071], [4.17, 2.525, 9.045], [7.493, 9.304, 5.316], [6.453, 5.84, 2.98], [6.083, 7.559, 6.242], [1.506, 1.208, 4.619], [2.828, 7.533, 9.208], [2.574, 1.691, 2.62], [4.08, 9.692, 2.196], [4.71, 5.318, 7.736], [9.459, 8.786, 2.272], [5.68, 9.123, 2.374], [2.115, 3.29, 2.12], [6.449, 6.305, 7.856], [4.995, 3.065, 1.604], [7.647, 9.799, 3.335], [7.836, 7.838, 7.282], [9.586, 8.918, 4.123], [1.147, 8.158, 2.266], [4.423, 1.481, 1.907]], "Si": [[9.625, 3.718, 4.921], [9.553, 1.648, 3.307], [7.428, 1.14, 7.299], [9.066, 6.784, 0.743], [8.691, 4.569, 2.525], [4.089, 0.36, 4.709], [0.536, 8.615, 8.677], [0.95, 5.819, 8.389], [3.767, 7.534, 6.739], [3.288, 3.509, 6.653], [1.234, 0.443, 1.067], [1.355, 8.792, 5.867], [5.523, 5.429, 5.407], [7.847, 0.097, 9.386], [6.427, 1.998, 3.299], [3.742, 3.228, 3.702], [0.648, 6.38, 3.537], [0.574, 2.647, 8.187]]}}, "structure_relaxed_by_dft": {"cubic_cell_side_angstrom": 9.888, "positions_angstrom": {"C": [[2.174, 4.968, 6.099], [4.801, 2.345, 2.409], [7.416, 4.441, 7.805], [9.824, 7.212, 7.665], [4.001, 2.335, 5.33], [0.965, 3.071, 0.323], [5.985, 1.01, 4.966], [2.09, 5.532, 1.094], [8.363, 6.895, 7.26], [7.391, 0.513, 2.528], [0.327, 1.735, 0.065], [0.652, 4.751, 6.061], [2.177, 0.695, 2.649], [6.319, 9.48, 0.518], [0.166, 4.174, 0.459], [8.708, 0.814, 1.82], [9.098, 2.236, 5.801], [2.23, 6.308, 6.941], [8.521, 1.356, 4.95], [6.406, 9.583, 1.837], [9.026, 6.355, 2.526], [9.525, 9.431, 1.459], [2.491, 9.56, 9.887], [5.22, 7.205, 5.627], [4.947, 4.51, 7.008], [1.908, 3.78, 3.046], [7.368, 0.478, 5.52], [1.475, 8.037, 3.328], [0.129, 6.128, 5.489], [9.149, 8.693, 0.127], [0.725, 5.545, 0.368], [2.431, 3.201, 0.167], [3.518, 5.803, 3.159], [4.617, 4.898, 3.74], [7.431, 5.418, 5.286], [8.002, 2.791, 0.655], [2.102, 1.068, 7.096], [3.354, 9.637, 2.958], [3.409, 0.584, 9.39], [1.161, 0.671, 3.757], [7.426, 5.949, 8.122], [3.187, 2.134, 9.22], [0.782, 9.127, 4.153], [0.881, 0.04, 7.286], [2.936, 4.44, 0.453], [5.355, 2.006, 5.84], [8.699, 1.526, 0.422], [3.803, 7.172, 2.949], [3.984, 9.816, 8.195], [4.654, 8.447, 8.166], [0.142, 4.404, 7.534], [8.823, 2.349, 7.258], [7.883, 4.358, 4.597], [0.906, 7.092, 6.41], [7.468, 6.277, 9.64], [2.14, 8.243, 9.484], [8.471, 6.432, 5.775], [2.169, 5.278, 2.74], [7.085, 3.832, 3.425], [5.984, 4.85, 2.921], [6.163, 3.735, 7.413], [0.338, 3.445, 3.263], [8.659, 3.949, 0.812], [6.119, 2.394, 6.995], [2.92, 8.221, 3.091], [3.212, 9.161, 5.924], [8.621, 3.832, 7.577], [2.386, 2.339, 7.878], [3.259, 0.175, 7.083]], "H": [[2.504, 5.214, 5.082], [2.558, 6.508, 0.926], [4.851, 7.423, 2.787], [5.769, 4.662, 1.864], [6.987, 2.704, 1.048], [5.723, 8.524, 7.922], [4.008, 4.625, 0.364], [6.886, 7.198, 9.78], [9.825, 0.48, 6.973], [8.26, 7.313, 5.142], [6.924, 5.497, 0.288], [4.603, 7.931, 9.122], [5.502, 8.905, 0.137], [5.098, 7.705, 4.672], [1.927, 1.435, 6.08], [4.199, 2.539, 9.098], [7.487, 9.292, 5.335], [6.456, 5.848, 2.954], [6.088, 7.651, 6.116], [1.568, 1.223, 4.613], [2.86, 7.612, 8.986], [2.578, 1.692, 2.547], [4.089, 9.686, 2.159], [4.743, 5.318, 7.728], [9.387, 8.743, 2.283], [5.702, 9.083, 2.492], [2.107, 3.294, 2.099], [6.431, 6.289, 7.817], [4.99, 3.053, 1.6], [7.662, 9.834, 3.418], [7.802, 7.845, 7.272], [9.585, 8.951, 4.107], [1.123, 8.108, 2.28], [4.424, 1.463, 1.906]], "Si": [[9.618, 3.722, 4.931], [9.565, 1.651, 3.319], [7.428, 1.112, 7.342], [9.06, 6.775, 0.711], [8.699, 4.555, 2.53], [4.102, 0.365, 4.691], [0.545, 8.635, 8.66], [0.934, 5.846, 8.392], [3.786, 7.569, 6.715], [3.3, 3.532, 6.673], [1.23, 0.389, 1.055], [1.358, 8.817, 5.862], [5.54, 5.463, 5.383], [7.81, 0.048, 9.422], [6.425, 2.006, 3.295], [3.735, 3.229, 3.694], [0.622, 6.4, 3.558], [0.588, 2.656, 8.222]]}}, "run_times": ["melt and quenches on learned NEPs in LAMMPS, and an anneal on PET-MAD-S 1.6, 6 runs (121 to 123 atoms): 8,488 to 9,180 s each on 4 vCPUs (AMD EPYC).", "r²SCAN+rVV10 relaxation in VASP, 5 runs (121 to 123 atoms): 341 to 577 s each on 16 vCPUs (AMD EPYC, Intel Xeon).", "r²SCAN response to a field in VASP, with no result, 3 runs: 57 to 111 s each on 16 vCPUs (AMD EPYC).", "r²SCAN+rVV10 elastic constants in VASP, 5 runs (121 to 123 atoms): 804 to 1,715 s each on 16 vCPUs (AMD EPYC).", "HSE06 levels in VASP, 4 runs (121 to 123 atoms): 53 to 522 s each on 16 vCPUs (AMD EPYC, Intel Xeon).", "r²SCAN optical spectrum in VASP, 4 runs (121 to 123 atoms): 281 to 674 s each on 16 vCPUs (AMD EPYC).", "r²SCAN response to a field in VASP (121 atoms): 1,137 s on 16 vCPUs (Intel Xeon).", "r²SCAN+rVV10 force constants in VASP (121 atoms): 1,129 s on 16 vCPUs (AMD EPYC)."]}